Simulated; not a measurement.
{"formula": "SrRhCd2", "space_group": "Cmcm", "property": "plasma frequency and Fermi velocity", "method": {"name": "r²SCAN", "program": "The DFT code and BoltzTraP2 26.3.1", "known_error": "In our tests on 28 metals, its plasma frequencies missed the measured ones by 13% in the median and were mostly too high, most of all in the magnets Fe and FeSn, at 1.7 and 2.6 times the measured."}, "notes": ["BoltzTraP2 interpolated the bands from 1326 irreducible k-points. The sums over the Fermi surface are at 300 K, without spin–orbit coupling. The plasma frequency is Drude's, unscreened. All electrons are taken to have one mean free path λ, which isn't calculated. Correlations that make electrons heavier are left out."], "caution": "The crystal's structure or ground state is in some doubt; see the notes after the results.", "structure": {"cell": {"a": 4.426, "b": 10.741, "c": 7.961}, "sites": [["Sr", "4c", 0, 0.0595, 0.25], ["Rh", "4c", 0, 0.7769, 0.25], ["Cd", "8f", 0, 0.3447, 0.0578]], "relaxed_in": "r²SCAN", "starting_structure": "a calculated one, made by putting other elements into a structure from the Materials Project or the Crystallography Open Database and relaxing it with the learned potential PET-OMat"}, "values": {"plasma_frequency_eV": 3.98, "rms_fermi_velocity_1e5_m_per_s": 5.59, "resistivity_times_mean_free_path_1e-16_ohm_m2": 19.0, "lowest_plasma_frequency_eV": 2.86, "highest_plasma_frequency_eV": 4.98, "resistivity_times_mean_free_path_along_best_axis_1e-16_ohm_m2": 13.7, "resistivity_times_mean_free_path_along_worst_axis_1e-16_ohm_m2": 30.3}, "ground_state": {"method": "r²SCAN", "program": "dft", "energy_above_hull_meV_per_atom": 23, "magnetic_order": "none"}, "notes_on_the_results": {"notes": ["The plasma frequency is 4.98 eV along c, 3.81 along a and 2.86 along b, with a root mean square of 3.98. On their own k-mesh, these sums have 0.46 states per eV and atom at the Fermi level.", "The resistivity times λ is 13.7 × 10⁻¹⁶ Ω m² along c, 19.2 along a and 30.3 along b, with a harmonic mean of 19.0.", "The remaining notes are on the crystal's structure and ground state.", "The crystal lies 23 meV per atom above another structure of this formula, one built by analogy with a form of CaPdCd₂, in space group Pnma."]}, "run_times": {"this_property": ["r²SCAN single point with band energies (8 atoms, 240 k-points, bands at 88 k-points): 41 s on 4 vCPUs (Intel Xeon).", "r²SCAN single point with band energies, 6 runs (8 atoms, 240 k-points): from 9 s (bands at 201 k-points) to 52 s (bands at 1,326 k-points) on 16 vCPUs (Intel Xeon), summing to 2.9 min.", "BoltzTraP2, band interpolation and Boltzmann transport, 4 runs (8 atoms, 6 bands): from 8 s (88 irreducible k-points) to 18 s (1,326 irreducible k-points) on 4 vCPUs (AMD EPYC), summing to 46 s.", "Together these used 51 vCPU-minutes."]}}